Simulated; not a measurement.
{"formula": "Ti0.938V0.062O2", "space_group": "Pbca", "property": "random alloy", "of": {"alloy": "Ti1-xVxO2", "x": 0.062}, "method": {"name": "r²SCAN on a special quasirandom cell of 48 atoms, at 0 K and without the entropy of mixing; the gap is HSE06's without spin–orbit coupling, from that cell's highest filled level to its lowest empty one", "program": "The DFT code, and icet 4.0 for the arrangement", "known_error": "In our tests on seven magnetic oxides of Ti or V, HSE06's gap was 0.9 to 2.2 eV wider than the measured one."}, "notes": ["The gap is that of one small arrangement, whose outermost levels may lie on a few atoms, so it can differ in a larger cell.", "In our tests two codes' mixing energies differed by up to 1.3 meV per atom, which here would be 0.07 eV in the interaction parameter.", "Without a U, r²SCAN's gap in a compound with moments on an open d shell can be several times too narrow, or missing.", "HSE06 can hold up the moments of an open d shell, and open a false gap in a compound that is really a metal, or make a real gap far too wide.", "r²SCAN can choose the wrong magnetic order for an end member, or give one to a crystal that really has none.", "The cell holds a single V atom, so it shows an isolated impurity and no clusters.", "The distances are means over each shared site's 6 nearest atoms.", "The formation energy is relative to ω-Ti (lower in r²SCAN than its usual form), bcc V and O₂ molecules.", "The TiO₂ on the hull lies 14 meV per atom below its usual form, which is in space group P4_2/mnm (COD 9001681)."], "structure": {"cell": {"a": 5.132, "b": 9.183, "c": 5.447}, "sites": [[{"Ti": 0.938, "V": 0.062}, "8c", 0.1393, 0.129, 0.0939], ["O", "8c", 0.0353, 0.7301, 0.1108], ["O", "8c", 0.1836, 0.5098, 0.3515]], "relaxed_in": "r²SCAN", "starting_structure": "one between the relaxed TiO2 and VO2, both begun in the structure of TiO2, which is a measured one from the Crystallography Open Database"}, "values": {"band_gap_eV": 2.98, "mixing_energy_meV_per_atom": 2.7, "interaction_parameter_eV_per_shared_site": 0.14, "formation_energy_eV_per_atom": -3.275, "net_spin_moment_μB_per_atom": 0.02, "mean_sizes_of_spin_moments_in_atomic_spheres_μB": {"V": 0.72}, "density_g_per_cm3": 4.14, "volume_Å3_per_atom": 10.7, "volume_above_vegards_law_percent": 0.1, "mean_nearest_neighbour_distances_Å": {"Ti–O": 1.96, "V–O": 1.94}}, "ground_state": {"method": "r²SCAN", "program": "dft", "energy_above_hull_meV_per_atom": 7}, "notes_on_the_results": {"notes": ["Among measured and predicted phases the hull is of TiO2 (I4_1/amd), V9O17 (P-1) and V6O13 (C2/m), and lies 4 meV per atom below the end members in this structure, from which the mixing energy is taken.", "The cell's spins were started in the ferromagnetic order that was found for VO2. No other start was tried, so a lower state may exist, and a real alloy's spins may be disordered. The mixing energy is taken from each end member's own lowest state, which for TiO2 has no moments.", "One atom has most of the cell's spin, so the net moment is an isolated impurity's, and tells of no order.", "The structure is the supercell's average, in TiO2's symmetry, and the atoms lie up to 0.07 Å from its sites. A learned potential took the relaxation's first steps, and DFT finished it."]}, "run_times": {"this_property": ["r²SCAN single point, 2 runs (24 atoms): 13 s (150 k-points) and 14 s (36 k-points, spin-polarised) on 4 vCPUs (AMD EPYC).", "r²SCAN relaxation (24 atoms, 36 k-points, 6 steps): 9 s on 16 vCPUs (AMD EPYC).", "r²SCAN single point with band energies (24 atoms, 36 k-points, bands at 70 k-points): 9 s on 16 vCPUs (AMD EPYC).", "r²SCAN single point with band energies (24 atoms, 36 k-points, bands at 4 k-points): 7 s on 4 vCPUs (AMD EPYC).", "The learned potential PET-OMat, first guess at the structure, which DFT may not use (24 atoms): 10 s on 4 vCPUs (AMD EPYC).", "r²SCAN single point, 7 runs (24 atoms): from 14 s (72 k-points, light settings) to 37 s (72 k-points, spin-polarised, light settings) on 4 vCPUs (AMD EPYC), summing to 3.2 min.", "r²SCAN single point, 12 runs (spin-polarised): from 7 s (24 atoms, 96 k-points, light settings) to 5.0 min (48 atoms, 225 k-points) on 16 vCPUs (AMD EPYC), summing to 8.7 min.", "r²SCAN relaxation, 4 runs (spin-polarised): from 16 s (24 atoms, 72 k-points, 7 steps) to 5.2 min (48 atoms, 100 k-points, 8 steps) on 16 vCPUs (AMD EPYC), summing to 6.5 min.", "r²SCAN single point with band energies, 6 runs (spin-polarised): from 27 s (24 atoms, 400 k-points, bands at 4 k-points) to 7.0 min (48 atoms, 225 k-points, bands at 180 k-points) on 16 vCPUs (AMD EPYC), summing to 14 min.", "The learned potential PET-OMat, relaxations of the shaken end members, with the choice of their supercell (48 atoms): 34 s on 4 vCPUs (AMD EPYC).", "icet and the learned potential PET-OMat, search for a special quasirandom structure, and its relaxation to start DFT from (48 atoms): 36 s on 4 vCPUs (AMD EPYC).", "HSE06 single point with band energies (48 atoms, 18 k-points, bands at 2 k-points, spin-polarised): 2.3 min on 32 vCPUs (AMD EPYC).", "Together these used 9.5 vCPU-hours.", "Its runs, timed or not, include those on its pure end members."]}}